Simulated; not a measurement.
{"material": "amorphous N₄₃Si₃₁H₂₆ at 2.112 g/cm³", "nominal_atomic_percent": {"H": 26.0, "N": 43.0, "Si": 31.0}, "how_its_cells_were_made": "Learned potentials (NEPs) cooled 6 melts of about 120 atoms (starting temperature 4000 K) at 8.8 K/ps, at the stated density. Of several coolings of each, the amorphous one of lowest energy was annealed by the learned potential PET-MAD. The amorphous ones were 3 from NEP89 and 3 from the NEP fitted to PBEsol. VASP, in r²SCAN+rVV10 without spin, then relaxed each glass's atoms at 0 K. Springs hindered gas molecules from forming while it was hot. The density is an input. So fast a quench leaves far more dangling bonds than a real film has, and the composition may really crystallise or unmix.", "cell": "Number 3 of 6. One cell's values scatter about the glass's.", "atoms_in_the_cell": {"H": 32, "N": 54, "Si": 38}, "structure": {"method": "A learned potential's quench, last relaxed in r²SCAN+rVV10 by our DFT code.", "cubic_cell_side_angstrom": 11.342, "positions_angstrom": {"H": [[6.42, 3.1, 9.07], [3.75, 1.52, 6.2], [11.16, 1.51, 10.2], [1.08, 5.48, 7.83], [2.15, 4.03, 0.29], [9.05, 7.5, 6.25], [9.37, 1.97, 4.02], [9.02, 9.92, 7.29], [7.55, 7.98, 7.66], [6.63, 3.46, 4.52], [7.05, 5.95, 2.22], [2.8, 3.05, 6.72], [7.94, 3.29, 9.69], [6.39, 7.87, 0.0], [11.12, 8.39, 4.07], [4.55, 6.03, 1.73], [2.5, 7.94, 6.2], [1.12, 7.77, 7.3], [3.98, 2.33, 9.18], [9.15, 6.01, 4.38], [6.84, 4.81, 6.49], [10.97, 8.24, 7.86], [8.99, 7.41, 10.88], [8.59, 11.04, 5.68], [6.98, 10.44, 4.62], [10.15, 10.53, 5.44], [8.32, 8.77, 5.52], [10.18, 10.39, 8.38], [6.48, 0.75, 7.49], [9.88, 4.91, 1.54], [0.23, 4.95, 4.03], [7.14, 8.46, 1.36]], "N": [[7.69, 10.53, 10.23], [4.59, 4.68, 8.36], [0.44, 9.51, 10.28], [3.1, 5.62, 10.66], [5.87, 2.79, 0.96], [1.31, 3.75, 11.09], [9.5, 9.68, 8.14], [4.01, 10.53, 1.18], [3.41, 10.03, 7.56], [10.84, 10.73, 2.92], [9.3, 8.34, 10.61], [8.06, 1.37, 0.61], [4.29, 0.83, 5.66], [5.51, 0.72, 10.59], [5.12, 9.48, 9.63], [10.71, 2.05, 1.34], [5.7, 0.73, 3.17], [4.17, 2.71, 3.18], [8.74, 3.88, 2.08], [8.15, 7.87, 5.97], [7.14, 2.67, 9.64], [7.99, 10.48, 2.25], [2.76, 8.27, 9.74], [1.96, 9.2, 2.81], [3.77, 7.25, 3.94], [10.0, 10.79, 0.4], [6.42, 8.63, 0.67], [4.77, 9.35, 5.6], [3.07, 2.79, 9.17], [4.74, 7.48, 7.6], [8.2, 5.65, 4.39], [10.89, 5.08, 1.29], [0.67, 6.66, 10.68], [6.42, 3.71, 3.55], [0.76, 1.19, 10.02], [1.55, 4.83, 8.45], [5.46, 9.25, 3.01], [4.77, 5.04, 1.78], [5.19, 6.83, 10.19], [2.74, 0.71, 3.08], [3.38, 5.42, 6.29], [6.31, 5.65, 6.3], [3.05, 1.82, 0.49], [3.76, 7.82, 1.14], [1.26, 11.12, 0.98], [7.3, 8.15, 8.65], [2.91, 11.09, 10.1], [5.97, 11.27, 7.78], [9.22, 10.55, 5.06], [1.59, 6.44, 2.27], [0.47, 7.72, 8.08], [1.61, 3.48, 2.38], [11.01, 8.21, 1.43], [8.89, 1.41, 3.32]], "Si": [[1.55, 5.27, 10.09], [4.8, 5.83, 7.12], [6.67, 1.91, 11.1], [1.53, 5.02, 3.31], [1.27, 10.99, 10.6], [4.74, 4.44, 3.35], [6.55, 10.56, 3.22], [1.06, 8.05, 9.65], [3.36, 5.65, 4.64], [2.07, 2.27, 10.4], [8.99, 2.29, 1.81], [10.52, 9.18, 0.08], [7.73, 4.85, 2.93], [5.98, 4.55, 0.52], [9.22, 11.07, 3.41], [0.2, 9.12, 2.86], [4.71, 10.78, 6.64], [5.66, 7.95, 8.99], [6.14, 10.86, 9.51], [3.0, 4.03, 7.83], [0.32, 6.62, 1.07], [11.08, 0.32, 1.45], [4.17, 1.06, 3.97], [3.98, 0.41, 11.31], [5.84, 2.3, 2.54], [0.27, 3.53, 1.25], [8.3, 11.02, 0.49], [2.79, 2.24, 2.17], [3.72, 8.55, 6.73], [4.94, 9.06, 1.38], [5.21, 8.21, 4.35], [3.63, 7.23, 10.84], [7.09, 6.74, 5.2], [2.51, 10.66, 2.08], [3.49, 9.75, 9.24], [2.77, 7.67, 2.56], [4.67, 5.11, 10.04], [8.43, 9.17, 9.4]]}}, "density": {"method": "It's an input.", "g_per_cm3": 2.11}, "pressure": {"method": "The static pressure at that density, in r²SCAN+rVV10 by our DFT code.", "known_error": "It was within 1.5 GPa of VASP's in 19 films. It depends on the quench, and isn't a prediction of a deposited film's stress.", "gpa": 1.3}, "thermal_conductivity": {"method": "Calculated by the harmonic theory of Allen and Feldman, in r²SCAN+rVV10 without spin, by our plane-wave PAW DFT code. That relaxed the cell's atoms again at its volume, to 0.003 eV/Å, and found its force constants by perturbation theory, at 500 eV and the k-point (¼, ¼, ¼). They were interpolated to 4×4×4 wavevectors, with the long-ranged forces of the Born charges. A mode's diffusivity sums its couplings to the others by the heat flux, and we gave that sum's delta function a Gaussian's standard deviation of 1.7 meV, which is four spacings of the lower half of the modes. The modes have Bose–Einstein statistics, and the structure is frozen at every temperature. Anharmonicity, the long free paths of sound waves, any electrons' heat and a film's interfaces are left out.", "known_error": "It failed its check, and can read far too low. For 17 films of silicon nitride, silicon and carbon at room temperature, it gave a median 0.7 of the measured value, and 0.4 to 1.0 for eight in ten. It told them apart no better than one constant does. Hydrogenated silicon came out at a third of the measured value, and a bulk diamond-like carbon at under a tenth. Three carbon films read 0.8 to 1.5 at room temperature, and 0.4 to 0.9 at 100 K.", "at_300_k_w_per_m_k": 0.769, "along_x_y_and_z_at_300_k_w_per_m_k": [0.712, 0.916, 0.677], "by_temperature_w_per_m_k": {"100 K": 0.305, "150 K": 0.473, "200 K": 0.6, "250 K": 0.696, "300 K": 0.769, "400 K": 0.868, "500 K": 0.929, "600 K": 0.968}}, "dielectric_response": {"method": "Perturbation theory in r²SCAN+rVV10 by our DFT code, on a shifted 2×2×2 mesh, with the ions' part from the harmonic modes at Γ. One soft mode can dominate that part in a cell.", "known_error": "These weren't checked against measurements, and defect levels in a quenched cell's gap can inflate them. In 16 cells the electronic constant was a median 7% above that of a method in VASP, and the static one 11%.", "electronic_dielectric_constant": 3.34, "static_dielectric_constant": 6.15, "mean_born_charges_e": {"H": 0.2, "N": -2.07, "Si": 2.78}}, "run_times": ["r²SCAN+rVV10 relaxation, perturbation theory with a field and Allen–Feldman sums in our DFT code (124 atoms): 925 s on 16 vCPUs (AMD EPYC)."]}